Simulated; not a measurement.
{"formula": "Sr2SnSbP", "space_group": "P2_1/m", "property": "Seebeck coefficient against doping and temperature", "of": {"carriers": "electrons"}, "method": {"name": "Boltzmann equation at a constant relaxation time, on r²SCAN's bands with spin–orbit coupling and without rVV10", "program": "The DFT code and BoltzTraP2 26.3.1", "known_error": "In our tests on 18 doped crystals with gaps under 1 eV in r²SCAN, it missed 76 measured coefficients by 24 μV/K in the median, and nine in ten by under 100. Our checks add no k-points between the lines that a note describes, so a value can occasionally be off by several times what they show, above all where many bands cross near an edge, as in a supercell."}, "notes": ["Each mass is that of one parabolic band with as many electrons and the same conductivity or Seebeck coefficient. Those are of the electrons alone, and count the undoped crystal's own among them.", "The values without an axis are for grains of all orientations side by side. In so low a symmetry the axes are the conductivity's principal ones, which are found anew at each doping and temperature.", "While one sign of carrier conducts, the coefficient depends on how the relaxation time changes with energy, and not on its length. The second set of values has scattering in proportion to the density of states, which in doped crystals missed measurements by more, nearly always falling short, and sometimes had the wrong sign.", "Doping only moves the Fermi level in the static crystal's bands, which is crude at 10²¹ per cm³. Phonon drag and polarons are left out, and whether the crystal can be so doped or so heated isn't calculated.", "The remaining notes are on the crystal's structure and ground state.", "Without spin–orbit coupling, a narrow gap in r²SCAN+rVV10 of a compound of Sb, Te, Hg or Tl can be too wide as well as too narrow."], "caution": "Some of these results are doubtful; see the notes after them.", "values": {"net_doping_per_cm3": [1e+18, 1e+19, 1e+20, 1e+21], "seebeck_coefficient_microvolt_per_K": {"300 K": [-337, -155, -45, -48], "600 K": [-429, -242, -104, -80], "900 K": [-343, -314, -169, -103]}, "seebeck_coefficient_with_scattering_by_density_of_states_microvolt_per_K": {"300 K": [-289, -113, -15, 17], "600 K": [-373, -184, -32, 62], "900 K": [-352, -235, -66, 54]}, "seebeck_coefficient_by_axis_microvolt_per_K": {"best conducting": {"300 K": [-338, -156, -47, -45], "600 K": [-432, -244, -105, -78], "900 K": [-366, -317, -170, -102]}, "second": {"300 K": [-333, -151, -39, -55], "600 K": [-421, -234, -95, -86], "900 K": [-308, -302, -161, -106]}, "third": {"300 K": [-338, -156, -44, -48], "600 K": [-426, -244, -112, -80], "900 K": [-252, -317, -184, -102]}}, "conductivity_over_relaxation_time_1e18_per_ohm_m_s": {"300 K": [0.13, 1.3, 11, 47], "600 K": [0.12, 1.2, 9.6, 44], "900 K": [0.25, 1.0, 7.9, 41]}, "conductivity_over_relaxation_time_by_axis_1e18_per_ohm_m_s": {"best conducting": {"300 K": [0.27, 2.7, 23, 98], "600 K": [0.26, 2.5, 21, 93], "900 K": [0.52, 2.1, 17, 86]}, "second": {"300 K": [0.09, 0.87, 6.4, 29], "600 K": [0.081, 0.77, 5.8, 27], "900 K": [0.16, 0.63, 4.7, 24]}, "third": {"300 K": [0.031, 0.31, 2.6, 15], "600 K": [0.03, 0.29, 2.4, 13], "900 K": [0.07, 0.25, 2.0, 12]}}, "undoped_seebeck_coefficient_microvolt_per_K": {"600 K": -427, "900 K": -302}, "undoped_seebeck_coefficient_with_scattering_by_density_of_states_microvolt_per_K": {"600 K": -547, "900 K": -370}, "undoped_seebeck_coefficient_by_axis_microvolt_per_K": {"best conducting": {"600 K": -474, "900 K": -337}, "second": {"600 K": -379, "900 K": -250}, "third": {"600 K": -223, "900 K": -174}}, "undoped_conductivity_over_relaxation_time_1e18_per_ohm_m_s": {"600 K": 0.016, "900 K": 0.2}, "undoped_conductivity_over_relaxation_time_by_axis_1e18_per_ohm_m_s": {"best conducting": {"600 K": 0.032, "900 K": 0.41}, "second": {"600 K": 0.011, "900 K": 0.13}, "third": {"600 K": 0.0047, "900 K": 0.06}}, "undoped_carriers_of_each_sign_per_cm3": {"600 K": 1.2e+17, "900 K": 1.7e+18}, "fermi_level_above_the_conduction_band_bottom_eV": {"300 K": [-0.03, 0.04, 0.23, 0.48], "600 K": [-0.13, 0.0, 0.21, 0.46], "900 K": [-0.19, -0.07, 0.15, 0.43]}, "conductivity_mass_in_electron_masses": {"300 K": [0.22, 0.22, 0.27, 0.6], "600 K": [0.23, 0.24, 0.29, 0.63], "900 K": [0.29, 0.29, 0.36, 0.69]}, "seebeck_mass_in_electron_masses": {"300 K": [0.29, 0.3, 0.33, 1.6], "600 K": [0.31, 0.32, 0.41, 1.4], "900 K": [0.39, 0.4, 0.53, 1.2]}, "highest_power_factor_over_relaxation_time_1e10_W_per_m_K2_s": {"300 K": 11, "600 K": 28, "900 K": 43}, "doping_at_that_power_factor_per_cm3": {"300 K": 8e+20, "600 K": 1e+21, "900 K": 9e+20}, "seebeck_coefficient_at_that_power_factor_microvolt_per_K": {"300 K": -51, "600 K": -80, "900 K": -105}, "with_a_coefficient_of_at_least_100_microvolt_per_K": {"highest_power_factor_over_relaxation_time_1e10_W_per_m_K2_s": {"300 K": 3.1, "600 K": 11}, "doping_at_that_power_factor_per_cm3": {"300 K": 1e+19, "600 K": 1e+20}, "seebeck_coefficient_at_that_power_factor_microvolt_per_K": {"300 K": -132, "600 K": -101}}, "gap_of_these_bands_eV": 0.64}, "structure": {"cell": {"a": 7.057, "b": 4.437, "c": 11.071, "beta": 107.01}, "sites": [["Sr", "2e", 0.1554, 0.25, 0.3721], ["Sr", "2e", 0.7778, 0.25, 0.0128], ["Sn", "2e", 0.3347, 0.25, 0.7797], ["Sb", "2e", 0.6598, 0.25, 0.3852], ["P", "2e", 0.9901, 0.25, 0.8208]], "relaxed_in": "r²SCAN+rVV10", "starting_structure": "a calculated one from the Alexandria database"}, "ground_state": {"method": "r²SCAN+rVV10", "program": "dft", "energy_above_hull_meV_per_atom": 66, "magnetic_order": "none"}, "notes_on_the_results": {"notes": ["The undoped crystal's own electrons and holes change the coefficient by 10 μV/K or more up to 10¹⁸ per cm³ at 900 K, and the second set's often at heavier doping and lower temperature too. Those values hang on the gap, and on giving electrons and holes the same relaxation time. r²SCAN usually makes a gap too narrow. HSE06 gives these bands a gap of 0.83 eV.", "The bands have a gap of 0.64 eV, against a gap of 0.68 eV without spin–orbit coupling.", "Within 0.3 eV of their bottom, the conduction bands have minima at the zone-boundary point k = (0.5, 0, 0) (one valley). Here k is in the reciprocal axes of the conventional cell. Valleys with a barrier of under 15 meV between them count as one. Where two bands cross, the interpolation can make the crossing look like a valley.", "The sums count the calculated bands' states within 1.2 eV of the band edges, with BoltzTraP2's limit on the Fermi function's argument (fd._FD_XMAX) set to 60. For the second set, our script finds the mean squared velocity at each energy in bins of 0.005 meV, on up to eight randomly shifted k-meshes.", "BoltzTraP2 interpolated the bands from 1,453 k-points that symmetry leaves distinct, and misses further points near the edges by about 1 meV. The crystal's lattice planes lie up to 10.6 Å apart, so each k-point near a band edge was put on a line of 16 across the zone, at right angles to those planes. As a check, the sums were repeated with lines of half as many, and with a Fourier series that is smoother from one line to the next, each time with other random shifts. That changes the given tables of Seebeck coefficients and conductivities by 2% or less, with a coefficient's size taken as at least 86 μV/K and at most 500.", "The undoped values hang on the gap, and the coefficient above all on the assumption that electrons and holes have the same relaxation time. At 300 K so few carriers cross the gap that they aren't given.", "The highest power factor is sought among the dopings of 10¹⁷ to 10²¹ per cm³ that give the coefficient the carriers' own sign, and leave the Fermi level within 0.5 eV of the gap. At 600 K it is still rising at one of those limits. At 300 and 600 K its coefficient is under 100 μV/K in size, so the carriers' own conduction of heat would leave a poor thermoelectric."]}, "run_times": {"this_property": ["r²SCAN single point, 2 runs (10 atoms): 10 s (36 k-points) and 17 s (120 k-points) on 4 vCPUs (AMD EPYC).", "r²SCAN single point with band energies, 2 runs (10 atoms, 72 k-points): 10 s (bands at 50 k-points) and 14 s (bands at 125 k-points) on 16 vCPUs (AMD EPYC).", "r²SCAN+SOC single point with band energies, 4 runs (10 atoms, 60 k-points): from 33 s (bands at 42 k-points) to 83 s (bands at 125 k-points) on 16 vCPUs, summing to 3.8 min.", "r²SCAN+SOC single point with band energies, 5 runs (10 atoms, 60 k-points): from 2.2 min (bands at 216 k-points) to 5.2 min (bands at 217 k-points) on 16 vCPUs (Intel Xeon), summing to 14 min.", "BoltzTraP2, band interpolation and Boltzmann transport, 3 runs (10 atoms, 9 bands): from 37 s to 48 s (both of those: 1,453 irreducible k-points) on 4 vCPUs (Intel Xeon), summing to 2.2 min.", "BoltzTraP2, band interpolation and search for valleys (10 atoms, 9 bands, 378 irreducible k-points): 6 s on 4 vCPUs (Intel Xeon).", "Together these used 5.1 vCPU-hours."]}}